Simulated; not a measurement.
{"formula": "Ba2HfTiN4", "space_group": "P4mm", "property": "band gap", "method": {"name": "HSE06, without phonons or spin–orbit coupling, but for the values that name the coupling", "program": "dft", "known_error": "In our tests on 150 semiconductors to which it gave 1 to 4 eV, HSE06 missed the measured gap by 0.3 eV on average, and was up to about 1 eV too narrow in ionic ones."}, "notes": ["The change that spin–orbit coupling makes to the gap is from HSE06 made self-consistent with it.", "In our tests on 16 gaps under 4 eV, HSE06 with the coupling was 0.2 eV narrower than measured on average, and it can be 1 eV narrower in an ionic crystal."], "structure": {"cell": {"a": 4.055, "c": 8.242}, "sites": [["Ba", "1a", 0, 0, 0], ["Ba", "1b", 0.5, 0.5, 0.3194], ["Hf", "1a", 0, 0, 0.5911], ["Ti", "1b", 0.5, 0.5, 0.7571], ["N", "1a", 0, 0, 0.3499], ["N", "1b", 0.5, 0.5, 0.976], ["N", "2c", 0.5, 0, 0.6834]], "relaxed_in": "r²SCAN", "starting_structure": "a calculated one from the Open Quantum Materials Database"}, "values": {"band_gap_eV": 1.95, "gap_type": "indirect, but nearly direct", "valence_top_at": "A", "conduction_bottom_at": "Γ", "least_direct_gap_eV": 1.98, "least_direct_gap_at": "Z", "band_gap_with_spin_orbit_eV": 1.87, "gap_type_with_spin_orbit": "direct, or nearly so", "least_direct_gap_with_spin_orbit_eV": 1.87}, "ground_state": {"method": "r²SCAN", "program": "dft", "energy_above_hull_meV_per_atom": 6, "band_gap_eV": 1.22, "band_gap_with_spin_orbit_eV": 1.13, "magnetic_order": "none"}, "run_times": {"this_property": ["HSE06 single point with band energies (8 atoms, 128 k-points, bands at 1 k-point): 26 s on 16 vCPUs (AMD EPYC).", "HSE06 single point (8 atoms, 32 k-points): 8 s on 16 vCPUs (AMD EPYC).", "HSE06+SOC single point (8 atoms, 32 k-points): 41 s on 16 vCPUs (AMD EPYC).", "Together these used 20 vCPU-minutes."]}}